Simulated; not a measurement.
{"formula": "WOI3", "space_group": "P4_2/mnm", "property": "refractive index and optical absorption", "method": {"name": "r²SCAN+U+rVV10 by independent particles, moved to HSE06's gap, without excitons, local fields, phonons or spin–orbit coupling", "program": "dft", "known_error": "We have no test on magnets, and in our tests on 54 other crystals with direct gaps over 1.2 eV, it missed the refractive index measured below the gap by 3% on average."}, "notes": ["Spin–orbit coupling, which is left out, may change the gap and this spectrum.", "The onsets share the error of HSE06's gap. In our one test on a magnet of a 4d or 5d metal HSE06's gap was about 2 eV wider than the measured one, and in 44 magnetic insulators of 3d metals it missed by 0.7 eV on average.", "Coordinates of k are in the reciprocal axes of the conventional cell.", "The remaining notes are on the crystal's structure and ground state.", "The magnetic orders were compared without spin–orbit coupling, which is strong on W, and can change which is lowest.", "r²SCAN+U+rVV10 can choose the wrong magnetic order, or give one to a crystal that really has none.", "A U can give moments to a compound with one d electron that really has none, as it does the metal SrVO₃, and VO₂, whose ions really pair."], "caution": "The crystal's structure or ground state is in some doubt; see the notes after the results.", "values": {"refractive_index_at_long_wavelengths": 3.0, "electronic_permittivity": 9.01, "refractive_index_at_589_nm": 2.97, "refractive_index_at_589_nm_by_polarisation": {"across c": 2.84, "along c": 3.35}, "birefringence_at_long_wavelengths": 0.327, "birefringence_at_589_nm": 0.51, "abbe_number": null, "onset_of_direct_absorption_at_1_per_μm_eV": 1.12, "onset_above_band_gap_eV": 0.0, "onset_of_direct_absorption_at_10_per_μm_eV": 1.56, "direct_absorption_at_589_nm_per_μm": 24, "efficiency_of_an_ideal_solar_cell_0.5_μm_thick_by_direct_absorption_percent": 33.2}, "structure": {"cell": {"a": 12.693, "c": 3.784}, "sites": [["W", "4f", 0.116, 0.116, 0], ["O", "4g", 0.3888, 0.6112, 0], ["I", "4g", 0.1075, 0.8925, 0], ["I", "8i", 0.1089, 0.3273, 0]], "relaxed_in": "r²SCAN+U+rVV10 (U = 3 eV on W)", "starting_structure": "a calculated one from the Materials Project"}, "ground_state": {"method": "r²SCAN+U+rVV10", "program": "dft", "energy_above_hull_meV_per_atom": 17, "magnetic_order": "antiferromagnetic"}, "notes_on_the_results": {"notes": ["Every transition is moved up by 0.31 eV, which makes the least direct gap 1.12 eV, as in HSE06. That is also its band gap.", "The transition across r²SCAN+U+rVV10's least direct gap, at a point near k = (0.1, 0.1, 0), is weak: its Kane energy 2|p|²/m is 0.23 eV, as a mean over polarisations (0.34 across c and 0.00 along c). That is summed over the 2 transitions within about 0.03 eV of the lowest. The first transition at that point whose mean Kane energy is 1 eV or more lies 2.57 eV higher.", "Some polarisation reaches 1 per μm at 1.12 eV, and at 1.36 eV all of them do, a spread of 0.24 eV. By axis, it is first reached at 1.12 eV across c and 1.36 eV along c.", "Up to 8 eV, the mean ε₂, smoothed by 0.1 eV, has peaks of 9.0 at 1.8 eV, 5.7 at 3.2 eV, 5.8 at 3.9 eV and 6.0 at 4.9 eV.", "Light of 589 nm lies above the direct gap, so the index there is the real part of a complex one, which we haven't tested and which can change fast with the wavelength. The mean index doesn't rise from 656 nm to 486, where it is 2.93 and 2.46, so it has no Abbe number.", "Sunlight (AM1.5G) offers 43.9 mA/cm² above the band gap of 1.12 eV, of which a film 500 nm thick on a mirror, with no reflection at its front, absorbs 43.7. With only the radiative loss of a perfect absorber with that gap, a film's efficiency would be 33.2%.", "In a magnet one shift for all transitions is crude, and those within an ion's own shell, which colour many such crystals, are missing. Local fields would lower the index and the absorption most for light polarised perpendicular to its chains. If p, d or f levels of W and I form a band edge, spin–orbit coupling mixes them, which can brighten a weak or forbidden transition, though not one that parity forbids, and can shrink the spread between polarisations.", "The remaining notes are on the crystal's structure and ground state.", "Learned potentials relaxed some other structures of this formula and put them higher, and DFT didn't calculate them, so one may still be lower.", "A U works against bonds between atoms of Mo or W, and favours moments in their place. In this crystal, atoms of Mo or W have moments, and their polyhedra share edges or faces. Not all such neighbours really bond. But if these do, their moments, their couplings and the gap may be false, and a form with shorter bonds may be more stable. An oxide may also seem much more stable than it is: of 36 with such moments, the U lowered the energy above the hull in 28, and by over 100 meV per atom in 11.", "The gap in r²SCAN+U+rVV10 may be too narrow, but a U on Mo or W can also open a gap in a crystal that is really a metal."]}, "run_times": {"this_property": ["HSE06 single point with band energies (20 atoms, 12 k-points, bands at 5 k-points, spin-polarised): 73 s on 16 vCPUs (AMD EPYC).", "HSE06 single point with band energies (20 atoms, 12 k-points, bands at 5 k-points, spin-polarised): 58 s on 32 vCPUs (AMD EPYC).", "PBEsol+U single point, 2 runs (20 atoms, 4 k-points, spin-polarised): 9 to 11 s each on 4 vCPUs (AMD EPYC).", "PBEsol+U search for the lowest filling of the orbitals (20 atoms, 4 k-points, spin-polarised, light settings): 31 s on 4 vCPUs (AMD EPYC).", "r²SCAN+U+rVV10 single point with independent-particle optics (20 atoms, 90 k-points, 269 bands, k·p interpolation between the k-points, spin-polarised): 1.9 min on 16 vCPUs (Intel Xeon).", "r²SCAN+U+rVV10 single point with independent-particle optics (20 atoms, 90 k-points, 1 k-point for the optics, 52 empty bands, spin-polarised): 1.9 min on 16 vCPUs (Intel Xeon).", "Together these used 1.9 vCPU-hours."]}}